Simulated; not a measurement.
{"formula": "SrCO3", "space_group": "Pnma", "property": "point defect", "of": {"defect": "interstitial Cu"}, "method": {"name": "HSE06 supercell at one k-point, with the atoms held where r²SCAN left them after a search in PBEsol, and corrected for its size", "program": "VASP 6.6.1, with our DFT code for the band gap and the permittivities, and pydefect 0.10.1 for the correction", "known_error": "Twelve levels of V to Ni in five semiconductors, none an oxide or halide, lay 0.2 eV too near the valence band on average and up to 0.75."}, "notes": ["Charges from +3 to −1 were calculated, in a supercell of 80 atoms whose images lie 10.3 Å apart. There, at one mean-value k-point, away from Γ, VASP relaxed twelve defect structures with PBEsol, and then, with r²SCAN, the best at each charge that the defect held. A relaxation stops, often at its first step in the second functional, once it is predicted to gain under 4 meV more in the first or 8 meV in the second, and that gain is counted. One that runs out of steps may have up to 50 meV left. The size correction (after Kumagai and Oba) uses a static permittivity of 6.3 to 7.9 by axis.", "VASP then ran HSE06 on five of the defect's structures and on the perfect cell, with the atoms held. Those are the states that were stable in r²SCAN or might become so, with any other spin that lay lowest in PBEsol but that neither of the two could hold, and the hybrid hasn't tested any other charge. The valence-band top is the perfect cell's highest level, moved by r²SCAN's step from its k-point to the true top, and the gap of 6.4 eV is HSE06's by our DFT code.", "Where Cu has a partly filled d or f shell, its levels are less sure, since its structures and spins come from semilocal functionals, and a hybrid too can misplace such a shell.", "Each charge's spin was chosen at a k-point that splits degenerate levels, and in PBEsol unless another came close there, so a higher one may be the true one. Only its likeliest places were calculated, so a lower one may have been missed. Only the nearest neighbours are listed, so longer bonds may be left out.", "The remaining notes are on the crystal's structure and ground state.", "The gap in r²SCAN is typically 20 to 30% too narrow, by our tests."], "caution": "Some of these results are doubtful; see the notes after them.", "structure": {"cell": {"a": 5.987, "b": 5.114, "c": 8.434}, "sites": [["Sr", "4c", 0.2434, 0.25, 0.0837], ["C", "4c", 0.087, 0.25, 0.7416], ["O", "4c", 0.0963, 0.25, 0.5894], ["O", "8d", 0.0876, 0.0321, 0.8183]], "relaxed_in": "r²SCAN", "starting_structure": "a measured one from the Crystallography Open Database"}, "values": {"host_band_gap_eV": 6.44, "stable_charges": [2, 1, -1], "transition_levels": [{"charges": "+2/+1", "above_valence_band_eV": 1.0, "below_conduction_band_eV": 5.44}, {"charges": "+1/-1", "above_valence_band_eV": 5.1, "below_conduction_band_eV": 1.35}]}, "ground_state": {"method": "r²SCAN", "program": "our DFT code", "energy_above_hull_meV_per_atom": 0, "magnetic_order": "none"}, "notes_on_the_results": {"notes": ["As the Fermi level rises through the gap, the defect's charge goes from +2 to +1, then −1. (+2/+1) lies 1.00 eV above the valence-band top and 5.44 eV below the conduction-band bottom. (+1/−1) lies 5.10 eV above the valence-band top and 1.35 eV below the conduction-band bottom. It takes more than one electron at once (negative U), and there the charge 0 lies 0.26 eV higher.", "Counting from the valence-band top, the study from r²SCAN's energies, in the same gap, has (+2/+1) at 0.93 eV; (+1/−1) at 4.97 eV.", "At a charge of +1, it has 2 O at 1.84 Å. At a charge of +2, with one unpaired electron and 72% of the atoms' spin on one Cu, it has 5 O at 1.86 to 2.26 Å, and 2 O atoms have moved 0.8 to 0.9 Å towards it. At a charge of −1, it has 2 O at 2.36 to 2.46 Å and 1 Sr at 2.87 Å, and one O atom has moved 1.5 Å away from it.", "In the study in r²SCAN, the last hole at a charge of +2 is bound hardly more deeply, if at all, than one that traps itself in the perfect crystal, which gains 0.79 eV with its self-interaction avoided. So it may belong or pass to the host, and that charge may not be stable. HSE06 often makes so wide a gap too narrow, by a few tenths of an eV or, in the widest, by over 2 eV, so levels may lie further from one edge or both than is given, and one just inside the true gap may be missed."]}, "run_times": {"this_property": ["Our DFT code, r²SCAN single point (20 atoms, 36 k-points): 4 s on 4 vCPUs (AMD EPYC).", "Our DFT code, HSE06 single point with band energies (20 atoms, 24 k-points, bands at 1 k-point): 35 s on 16 vCPUs (Intel Xeon).", "Our DFT code, r²SCAN single point with band energies (20 atoms, 90 k-points, bands at 4 k-points): 10 s on 4 vCPUs (AMD EPYC).", "Our DFT code, r²SCAN DFPT Γ-point phonons, permittivity and Born charges with their ground state (20 atoms, 36 k-points, further k-points of its own for the field's response): 32 s on 16 vCPUs (AMD EPYC).", "pydefect, finite-size charge corrections, 18 runs: 2 to 3 s each on 4 vCPUs, summing to 41 s.", "Its runs, timed or not, include those on the perfect crystal, and the semilocal search for the defect's structures."]}}